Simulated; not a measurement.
{"formula": "MgZnSe2", "space_group": "Cm", "property": "point defect", "of": {"defect": "Se vacancy", "site": ["Se", "2a", 0.932, 0, 0.3161]}, "method": {"name": "DD-RSH-CAM supercell at one k-point, with the atoms held where r²SCAN+rVV10 left them after a search in PBEsol, and corrected for its size", "program": "VASP 6.6.1, with our DFT code for the band gap and the permittivities, and pydefect 0.10.1 for the correction", "known_error": "Seven anion vacancies' levels were 0.2 eV from measured ones on average."}, "notes": ["Charges from +2 to −2 were calculated, in a supercell of 48 atoms whose images lie 10.8 Å apart. There, at one mean-value k-point, away from Γ, VASP relaxed 15 defect structures with PBEsol, and then, with r²SCAN+rVV10, the best at each charge that the defect held. A relaxation stops, often at its first step in the second functional, once it is predicted to gain under 4 meV more in the first or 8 meV in the second, and that gain is counted. One that runs out of steps may have up to 50 meV left. The size correction (after Kumagai and Oba) uses a static permittivity of 7.8 to 8.1 by axis. Of three sites it is on the one that is lowest at a charge of +2, by 0.18 and 0.34 eV in PBEsol. Its other charges were started only there, and on another site its levels may differ. Of the four sites that Se has, only three were calculated.", "Only the nearest neighbours are listed, so longer bonds may be left out.", "The remaining notes are on the crystal's structure and ground state.", "The gap in r²SCAN+rVV10 is typically 20 to 30% too narrow, by our tests."], "caution": "Some of these results are doubtful; see the notes after them.", "structure": {"cell": {"a": 13.558, "b": 4.078, "c": 7.106, "beta": 99.82}, "sites": [["Mg", "2a", 0, 0, 0], ["Mg", "2a", 0.2461, 0, 0.7402], ["Zn", "2a", 0.4944, 0, 0.492], ["Zn", "2a", 0.7483, 0, 0.2495], ["Se", "2a", 0.1913, 0, 0.0683], ["Se", "2a", 0.4371, 0, 0.8005], ["Se", "2a", 0.6781, 0, 0.5452], ["Se", "2a", 0.932, 0, 0.3161]], "relaxed_in": "r²SCAN+rVV10", "starting_structure": "a calculated one from the Alexandria database"}, "values": {"host_band_gap_eV": 3.78, "stable_charges": [2, 0, -1, -2], "transition_levels": [{"charges": "+2/0", "above_valence_band_eV": 2.25, "below_conduction_band_eV": 1.52}, {"charges": "0/-1", "above_valence_band_eV": 3.38, "below_conduction_band_eV": 0.4}, {"charges": "-1/-2", "above_valence_band_eV": 3.5, "below_conduction_band_eV": 0.28}]}, "ground_state": {"method": "r²SCAN+rVV10", "program": "our DFT code", "energy_above_hull_meV_per_atom": 26, "magnetic_order": "none"}, "notes_on_the_results": {"notes": ["VASP then ran DD-RSH-CAM on five of the defect's structures and on the perfect cell, with the atoms held. Those are the states that were stable in r²SCAN or might become so, and the hybrid hasn't tested any other charge. The valence-band top is the perfect cell's highest level, moved by r²SCAN's step from its k-point to the true top, and the gap of 3.8 eV is DD-RSH-CAM's by our DFT code. DD-RSH-CAM's share of exact exchange falls from 100% at short range to 19% at long range, which is the inverse of the crystal's electronic permittivity, and is half way between at 0.4 Å.", "As the Fermi level rises through the gap, the defect's charge goes from +2 to 0, then −1, then −2. (+2/0) lies 2.25 eV above the valence-band top and 1.52 eV below the conduction-band bottom. It takes more than one electron at once (negative U), and there the charge +1 lies 0.30 eV higher. (0/−1) lies 3.38 eV above the valence-band top and 0.40 eV below the conduction-band bottom. (−1/−2) lies 3.50 eV above the valence-band top and 0.28 eV below the conduction-band bottom.", "Counting from the valence-band top, the study from r²SCAN+rVV10's energies, in HSE06's gap of 3.0 eV, has (+2/0) at 1.62 eV; (0/−1) at 2.72 eV; (−1/−2) at 2.77 eV. That puts (+2/0) 1.37 eV, (0/−1) 0.28 eV and (−1/−2) 0.23 eV below HSE06's conduction-band bottom.", "At a charge of +2, its 3 nearest Zn (at first 2.46 Å away) move about 0.65 Å outwards, and its nearest Mg (at first 2.57 Å away) moves about 0.6 Å outwards. At a charge of 0, its 3 nearest Zn (at first 2.46 Å away) move by up to 0.6 Å outwards and 0.7 Å inwards, and its nearest Mg (at first 2.57 Å away) moves about 0.35 Å inwards. At a charge of −1, with one unpaired electron and 53% of the atoms' spin on two Zn, one Zn atom nearby moves 1.0 Å towards the site, and then has 3 Se at 2.61 to 2.90 Å, 2 Zn at 2.67 to 3.06 Å and 1 Mg at 3.14 Å. At a charge of −2, one Zn atom nearby moves 1.1 Å towards the site, and then has 2 Zn at 2.45 to 2.94 Å, 2 Se at 2.67 to 2.78 Å and 1 Mg at 3.16 Å, while one other Zn atom moves 0.8 Å towards the site.", "That near the conduction-band bottom, and at so high a charge, (−1/−2) may not lie in the gap at all, given the error of the correction for the cell's size.", "The charge −1 is stable by only 0.06 eV, which is within this method's error, so it may not be stable at all.", "Another form of this crystal is 2 meV per atom lower, so this one may be unstable to a distortion that this supercell can't hold."]}, "run_times": {"this_property": ["Our DFT code, r²SCAN DFPT permittivity and Born charges with their ground state (8 atoms, 80 k-points, further k-points of its own for the field's response): 27 s on 16 vCPUs (AMD EPYC).", "Our DFT code, RPA@r²SCAN dielectric matrix at one q-point with its ground state (8 atoms, 4 k-points, 807 empty bands, 150 eV screening cutoff): 16 s on 16 vCPUs (AMD EPYC).", "Our DFT code, DD-RSH-CAM single point (8 atoms, 64 k-points): 66 s on 16 vCPUs (AMD EPYC).", "Our DFT code, r²SCAN single point, 2 runs (8 atoms): 10 s (60 k-points) and 20 s (225 k-points) on 4 vCPUs (AMD EPYC).", "Our DFT code, r²SCAN single point with band energies, 3 runs (8 atoms): from 9 s (60 k-points, bands at 5 k-points) to 26 s (96 k-points, bands at 4 k-points) on 4 vCPUs, summing to 60 s.", "Our DFT code, HSE06 single point (8 atoms, 64 k-points): 33 s on 16 vCPUs (AMD EPYC).", "Our DFT code, r²SCAN DFPT Γ-point phonons, permittivity and Born charges with their ground state (8 atoms, 80 k-points, further k-points of its own for the field's response): 43 s on 16 vCPUs (AMD EPYC).", "pydefect, finite-size charge corrections, 20 runs: 2 to 3 s each on 4 vCPUs, summing to 52 s.", "Its runs, timed or not, include those on the perfect crystal, and the semilocal search for the defect's structures."]}}